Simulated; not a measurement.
{"step": "CH2CH* → C2H2* + H*", "face": "tetragonal MoSi₂(112)", "about": "Part of a network of reactions for the thermal atomic layer deposition of MoSi2 on itself. The slab was cut from the crystal at rev-vdW-DF2's lattice (a = 3.215, c = 7.867 Å), and is 8.3 Å thick, with its lowest 57% of atoms held and Si outermost. In rev-vdW-DF2 it had the lowest surface energy of 19 endings of 9 low-index faces that aren't polar, each in its smallest cell, at chemical potentials midway between those of the film's equilibria with its two neighbouring solids. In rev-vdW-DF2's tests of this slab with Cl, CO and an adatom, a finer k-mesh than the energies' moved an energy of adsorption by up to 0.02 eV (1.8%), a wider cell (where the site was the same) by 0.03 eV (2.3%), and more held layers by 0.09 eV (7.4%), where the percentages are of those energies' mean size. Its outer atoms shift off their symmetric places, in patterns that lie within 0.02 eV a cell of one another. The film is taken to be this form of the crystal, though it may grow in another, or be amorphous.", "method": "Plane-wave PAW DFT in our DFT code. rev-vdW-DF2 made the structures and vibrations, from starts that learned potentials proposed, and r²SCAN+rVV10, optB88-vdW and RPBE are single points on those structures. optB88-vdW is close kin to rev-vdW-DF2, so their agreement shows little, and RPBE has no dispersion, so it binds large fragments too weakly. A star marks what is adsorbed. Each fragment is alone in its cell on a clean face, where a film that grows is crowded and rough. Energies are electronic, with no zero-point energy unless they say so. The slab is Mo24Si60, with its lowest 48 atoms held, in a cell of 1.24 nm² by 25 Å, with a dipole correction. Its k-mesh is 2×2 shifted for structures and 3×3 for energies, which are extrapolated from a Gaussian smearing of 0.2 eV. Each energy had a search for lower electronic states. rev-vdW-DF2's also tested for a magnet, and the other methods have spin only where it found one. Wavenumbers are with the slab held still, so by the reduced mass the stretch of a bond to one of its atoms is too low, by up to about half where that atom is much the lighter. Reactants and products are each at their lowest found, and apart, from runs that aren't among those timed here. Atoms count as bonded within 1.22 times the sum of their covalent radii plus 0.1 Å, and hollows of different stacking aren't told apart.", "search": "The learned potential PET-MAD began 18 scans and 40 guesses with the bonds half made, and refined the lowest, which it also tried at 24 other places. Another learned potential climbed from 32 copies of the lowest tops. DFT tried 4 of the lowest paths, and a lower one may exist. Moves between sites and conformers are taken to be faster than the step. One calculator jumped between all these structures, which is the likely cause of any warning on its trajectory's energy.", "known_errors": ["Against 15 barriers of small molecules on Ru, Rh, Ir and NiAl, derived from measurements (three are those of functionals that match molecular beams, one of them RPBE), the mean absolute error was 0.41 eV (46% of the mean size) in rev-vdW-DF2, 0.50 (55%) in r²SCAN+rVV10, 0.35 (39%) in optB88-vdW and 0.16 (18%) in RPBE. On average rev-vdW-DF2 put the 7 from the gas 0.56 eV (77%) too low, the 5 splittings on the surface 0.29 eV (31%) too low and the 3 recombinations 0.28 eV (22%) too high. In rev-vdW-DF2, 29 differences between them of over 0.2 eV (0.87 on average) were 58% off, and 86% had the right sign. So rev-vdW-DF2 missed our pass mark (0.2 eV and 25%, with differences under 50% off and 85% right in sign). RPBE met it. Trends between faces are barely tested. No measured case had a halogen, a precursor or a large ligand, or was on Mo or a silicide.", "A random 162 steps were searched again on PET-MAD alone, about three times as hard and from another seed. In rev-vdW-DF2 its top was over 0.1 eV lower (about 14% of a typical barrier) in 24, and that much higher in 11. Only 10 of the lower ones were converged saddles that lead to the products, and those were at most 0.5 eV lower.", "As a test of the program alone, VASP made r²SCAN+rVV10 single points on the same structures for 1099 steps of smaller fragments without spin. Its barriers differed from our DFT code's by a mean 0.004 eV (0.6% of their mean size), and by at most 0.03."], "outcome": "The top is a saddle that was converged on DFT's forces, with a negative curvature along its mode. DFT relaxations from its two sides gave the structures before and after it. Those could stop at 0.05 eV/Å, so either may be a shelf and no true minimum.", "top_above_the_reactants_eV": {"rev-vdW-DF2": 1.45, "r²SCAN+rVV10": 1.47, "optB88-vdW": 1.56, "RPBE": 1.77, "range": "0.32 eV, 20% of their mean size (0.11 eV without RPBE)"}, "reaction_energy_eV": {"rev-vdW-DF2": -0.09, "r²SCAN+rVV10": -0.23, "optB88-vdW": -0.01, "RPBE": 0.24, "range": "0.47 eV, 330% of their mean size (0.22 eV without RPBE)", "signs": "differ, but only by RPBE's"}, "rates": {"about": "By transition-state theory, at kT/h over the highest in free energy of the top and the two sides, with no tunnelling, diffusion or count of equivalent paths. Where two fragments meet, a constant is per site, and is to be multiplied by both coverages. The adsorbate's atoms vibrate harmonically on a rigid slab, with imaginary modes and those under 50 cm⁻¹ raised to that, which understates the entropy of what is loosely bound.", "°C": [200, 300, 400], "forward": {"rev-vdW-DF2_zero_point_change_to_the_top_eV": -0.18, "rev-vdW-DF2_prefactor_over_the_top_at_300_°C_per_s": "5.3e+11", "log10_rate_constant_per_s": {"rev-vdW-DF2": [-1.7, 0.6, 2.3], "r²SCAN+rVV10": [-2.0, 0.4, 2.1], "optB88-vdW": [-2.9, -0.4, 1.5], "RPBE": [-5.2, -2.2, -0.1], "range": [3.5, 2.8, 2.4], "range_without_RPBE": [1.2, 1.0, 0.8]}}, "backward": {"rev-vdW-DF2_zero_point_change_to_the_top_eV": -0.09, "rev-vdW-DF2_prefactor_over_the_top_at_300_°C_per_s": "1.4e+13", "log10_rate_constant_per_s": {"rev-vdW-DF2": [-2.4, 0.4, 2.4], "r²SCAN+rVV10": [-4.1, -1.0, 1.1], "optB88-vdW": [-2.7, 0.1, 2.1], "RPBE": [-2.3, 0.4, 2.4], "range": [1.8, 1.4, 1.3], "range_without_RPBE": [1.7, 1.4, 1.3]}}}, "in_rev-vdW-DF2": {"apart": {"CH2CH*": "C to 1 Si", "C2H2*": "C to 1 Mo and 1 Si (×2)", "H*": "H to 1 Si"}, "along_the_path": {"before": {"eV_against_the_top_on_the_structures_mesh": -1.36, "parting_C3–H5_Å": 1.1, "bonded": "C to 2 Si; C to 1 Si"}, "top": {"eV_against_the_top_on_the_structures_mesh": 0.0, "parting_C3–H5_Å": 1.4, "bonded": "C to 1 Si (×2); H to 1 Mo"}, "after": {"eV_against_the_top_on_the_structures_mesh": -0.65, "parting_C3–H5_Å": 2.44, "bonded": "C to 1 Si (×2); H to 1 Mo"}}, "at_the_top": {"bonds_to_the_slab_Å": {"C1–Si(s)": [1.86], "C3–Si(s)": [1.89], "H5–Mo(s)": [2.04]}, "own_bonds_Å": {"C1–H2": 1.1, "C1–C3": 1.41, "C3–H4": 1.1, "C3–H5": 1.4}, "bader_charge_e": -1.5, "bader_charges_e": {"C1": -0.8, "H2": 0.02, "C3": -0.71, "H4": 0.06, "H5": -0.07}, "work_function_eV": {"clean": 4.58, "with_it": 4.39}, "d_band_centre_of_the_bonded_atoms_when_clean_eV": -0.28, "largest_move_of_a_slab_atom_Å": 0.63, "wavenumbers_cm-1": "948i 177 315 350 518 592 627 768 871 992 1092 1192 1284 2985 3017", "structure_Å": "C1 0.00 0.00 1.17; H2 0.75 -0.45 1.83; C3 -0.39 1.34 1.35; H4 -0.26 1.86 2.31; H5 0.46 2.15 0.59; Si(s) -0.64 -0.94 -0.30; Si(s) -1.59 1.89 0.00; Mo(s) 0.35 3.21 -1.16"}}, "doubts": ["Some of these results are doubtful; see the notes after them."], "notes_on_the_results": {"doubts": ["The top moves distant atoms of the slab by up to 0.41 Å, so its energy may include a change of the face itself."]}, "run_times": ["a search for a fragment's poses with the learned potential PET-MAD (89 atoms): 247 s on 16 vCPUs (AMD EPYC).", "a search for a step's saddles with the learned potential PET-MAD (89 atoms): 942 s on 16 vCPUs (AMD EPYC).", "rev-vdW-DF2 search for a saddle and its ends in our DFT code, with the learned potential PET-MAD choosing the steps, 2 runs (89 atoms): 428 to 1,114 s each on 16 vCPUs (AMD EPYC).", "rev-vdW-DF2 relaxation of a slab in our DFT code (84 atoms): 23 s on 16 vCPUs (AMD EPYC).", "rev-vdW-DF2 single point on a slab in our DFT code, with a search for lower electronic states, 3 runs (84 to 89 atoms): 16 to 238 s each on 16 vCPUs (AMD EPYC).", "r²SCAN+rVV10 single point on a slab in our DFT code, with a search for lower electronic states, 2 runs (84 to 89 atoms): 92 to 184 s each on 16 vCPUs (AMD EPYC).", "optB88-vdW single point on a slab in our DFT code, with a search for lower electronic states, 2 runs (84 to 89 atoms): 29 to 47 s each on 16 vCPUs (AMD EPYC).", "RPBE single point on a slab in our DFT code, with a search for lower electronic states, 2 runs (84 to 89 atoms): 38 to 41 s each on 16 vCPUs (AMD EPYC).", "searches for saddles and their ends with a learned potential, and not DFT (89 atoms): 24 s on one shared H100.", "rev-vdW-DF2 force constants of an adsorbate by finite differences in our DFT code (89 atoms): 546 s on 16 vCPUs (AMD EPYC)."]}